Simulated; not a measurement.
{"formula": "ZrBe5", "space_group": "P6/mmm", "property": "relaxed structure and formation energy", "method": {"name": "r²SCAN", "program": "dft", "known_error": "On alloys and other crystals with few anions or none in our tests, it missed measured formation enthalpies by 0.05 eV per atom and volumes by 1.5% on average. Its competing phases and elements may have used one too. Put on one zero, their energies agreed within 0.13 meV per atom in nine of ten, but about one magnetic run in fifty ended in another state."}, "notes": ["A learned potential took the relaxation's first steps, and DFT finished it. No distortion of lower symmetry was looked for, except any that an order of spins or orbitals brings, so the crystal may be unstable against one.", "The hull is built from a list of measured and predicted phases of these elements, in the same method. Most of those were relaxed by a learned potential and then loosely by DFT, which in a few left the potential's cell as it was.", "In our tests the cohesive energies of 22 transition metals missed by 0.4 eV per atom on average, and a compound carries its elements' errors in proportion.", "The states at the Fermi level are averaged over about 0.1 eV.", "A label such as Be1 counts that element's sites, in the structure's order.", "The formation energy is relative to ω-Zr (lower in r²SCAN than its usual form) and hcp Be.", "Our list of phases has no other structure of this formula, so none was compared."], "structure": {"cell": {"a": 4.566, "c": 3.456}, "sites": [["Zr", "1a", 0, 0, 0], ["Be", "2c", "1/3", "2/3", 0], ["Be", "3g", 0.5, 0, 0.5]], "relaxed_in": "r²SCAN", "before_relaxation": {"source": "a calculated one from the Materials Project", "space_group": "P6/mmm", "cell": {"a": 4.567, "c": 3.463}, "sites": [["Zr", "1a", 0, 0, 0], ["Be", "2c", "1/3", "2/3", 0], ["Be", "3g", 0.5, 0, 0.5]]}}, "values": {"formation_energy_eV_per_atom": -0.262, "energy_above_hull_meV_per_atom": 0, "cohesive_energy_eV_per_atom": 4.38, "band_gap_eV": 0.0, "states_at_fermi_level_per_eV_per_atom": 0.27, "unenhanced_sommerfeld_coefficient_mJ_per_K2_per_mol_of_atoms": 0.63, "density_g_per_cm3": 3.63, "volume_Å3_per_atom": 10.4, "magnetic_order": "none", "dimensions_of_bonding": 3, "is_polar": false, "nearest_neighbours_Å": {"Be–Be": 2.17, "Zr–Be": 2.64}, "neighbours": {"Zr": "18 Be (6 at 2.64 and 12 at 2.86 Å) and 2 Zr at 3.46 Å", "Be1": "9 Be (6 at 2.17 and 3 at 2.64 Å) and 3 Zr at 2.64 Å", "Be2": "8 Be (4 at 2.17 and 4 at 2.28 Å) and 4 Zr at 2.86 Å [icosahedron]"}, "lowest_mixture_of_other_formulas": [{"formula": "Zr2Be17", "space_group": "R-3m", "share_of_atoms": 0.931, "formation_energy_eV_per_atom": -0.255, "structure_is_from": "the Materials Project"}, {"formula": "Zr", "share_of_atoms": 0.069}], "energy_above_that_mixture_meV_per_atom": -24}, "measured": ["Measured: density 3.598 g/cm³ (X-ray density)."], "notes_on_the_results": {"notes": ["The relaxed crystal is itself among the listed phases, one from the Materials Project, and the Materials Project or the COD lists a sample in its space group.", "No lower state came from starting with parallel or opposed spins.", "Its electrons could fill whole bands, but these overlap the next by at least 1.24 eV."]}, "run_times": {"relaxation_and_ground_state": ["r²SCAN single point, 8 runs: from 4 s (6 atoms, 1,694 k-points) to 10 s (12 atoms, 320 k-points, spin-polarised, light settings) on 4 vCPUs (AMD EPYC), summing to 46 s.", "r²SCAN single point (12 atoms, 384 k-points, spin-polarised, light settings): 5 s on 16 vCPUs (AMD EPYC).", "r²SCAN relaxation, 2 runs (6 atoms): 5 s (704 k-points, 5 steps) and 9 s (1,694 k-points, 4 steps) on 4 vCPUs (AMD EPYC).", "r²SCAN single point with band energies (6 atoms, 891 k-points, bands at 290 k-points): 6 s on 4 vCPUs (AMD EPYC).", "Together these used 5.7 vCPU-minutes."]}}